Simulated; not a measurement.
{"material": "amorphous CaZrO₃ on GaN", "family": "amorphous insulators on GaN and silicon carbide", "design": {"channel": "GaN", "host": "Ca", "guest": "Zr", "share": 0.5, "nitrogen": 0}, "what": "one cell of amorphous CaZrO₃", "formula": "Ca21Zr21O63", "method": "Quenched from the melt with the learned potential PET-MAD, which also gave the vibrations, and relaxed with its cell in r²SCAN (our DFT code). The gap with vibrations is from one snapshot, so its difference from the gap at rest is noisy. A gap is at Γ. It passes over one filled level for every 20 anions, and up to as many empty ones that are spread over fewer than ten atoms. The optical permittivity is from r²SCAN in VASP.", "check_against_measurements": {"summary": "Barriers for holes were compared with 18 photoemission values from three groups, mostly of simple oxides on GaN. A change of insulator within one group's values was 0.63 eV off, against 1.03 eV for predicting no change, but among the metal oxides alone it was hardly better than predicting no change. Barriers for electrons failed the same check (1.6 eV off, no better than no change), and oxynitrides, the interface's own dipole and the other properties are unchecked.", "properties": {"barrier for holes": {"bar": "missed, with an error in a change of 0.63 eV, where 0.5 was allowed and predicting no change gives 1.03", "least_change_taken_as_resolved": "0.65 eV"}}, "failed": {"barrier for electrons": "an error in a change of 1.63 eV, against a bar of 0.50 and 1.60 for predicting no change"}}, "known_limit": "Against 12 measured cases on GaN and SiC, ten of this method's conduction edges were within about 0.8 eV, as often high as low. MgO's was about 3 eV too low, and that of an oxide of Al and Ti 1.5 eV too high. So a change in the barrier for electrons between insulators was no better than predicting none.", "caveats": ["By our own rule, a cell is partly crystallised if its cations' strongest Bragg peak is over half a perfect crystal's. Glassy ones have 0.15 to 0.4 of it, and some lie between.", "The hybrid's gaps of these glasses can miss those of real films by about 2 eV either way. Silica's is 9.9 eV against a measured 8.9 (Afanas'ev and Stesmans, 2000), and MgO's barriers on GaN are 2.3 eV for holes and 0.1 for electrons, against a measured 1.2 and 2.8 (Supardan and colleagues, 2019)."], "quench_ps": 13.8, "partly_crystallised": false, "density_g_cm3": 4.023, "optical_permittivity_zz": 3.66, "gap_ev": {"r2scan": 4.196, "hse06": 5.231, "dielectric_dependent_pbe0": 6.189, "dielectric_dependent_pbe0_with_vibrations": 5.843}, "cations": {"Ca": {"anions_around": 5.762, "median_bond_angstrom": 2.388}, "Zr": {"anions_around": 5.81, "median_bond_angstrom": 2.094}}, "largest_force_left_ev_angstrom": 0.036, "structure_from_learned_potential": {"lattice_angstrom": [[11.598, 0.0, 0.0], [0.0, 11.598, 0.0], [0.0, 0.0, 11.598]], "sites_fractional": [["O", 0.3011, 0.6698, 0.6472], ["Ca", 0.0796, 0.5575, 0.9824], ["Ca", 0.0216, 0.844, 0.1468], ["Zr", 0.9224, 0.1861, 0.301], ["Ca", 0.4989, 0.7174, 0.8891], ["O", 0.3689, 0.4497, 0.5994], ["O", 0.7475, 0.759, 0.506], ["Ca", 0.6867, 0.3212, 0.3343], ["O", 0.5722, 0.736, 0.7004], ["O", 0.3684, 0.015, 0.0335], ["Ca", 0.7511, 0.1158, 0.5629], ["O", 0.0837, 0.8871, 0.7884], ["O", 0.8873, 0.5835, 0.6353], ["Ca", 0.361, 0.3732, 0.0197], ["O", 0.7486, 0.3165, 0.9532], ["O", 0.1416, 0.4974, 0.1623], ["O", 0.5055, 0.7064, 0.484], ["O", 0.8994, 0.56, 0.0608], ["O", 0.7101, 0.0773, 0.946], ["Ca", 0.5711, 0.834, 0.1404], ["O", 0.5489, 0.3931, 0.0613], ["O", 0.7418, 0.4495, 0.1843], ["Ca", 0.0951, 0.9884, 0.3711], ["O", 0.7888, 0.1951, 0.1803], ["O", 0.4636, 0.2557, 0.891], ["O", 0.1543, 0.0299, 0.5461], ["O", 0.5608, 0.4724, 0.3446], ["Zr", 0.8078, 0.901, 0.3478], ["O", 0.1259, 0.9556, 0.0247], ["O", 0.1447, 0.3944, 0.6734], ["O", 0.0219, 0.5402, 0.4339], ["Zr", 0.7294, 0.9297, 0.8305], ["Zr", 0.2644, 0.5034, 0.7566], ["Zr", 0.4684, 0.599, 0.6251], ["O", 0.3219, 0.9315, 0.72], ["O", 0.2556, 0.6749, 0.3493], ["O", 0.5977, 0.2079, 0.4848], ["O", 0.6911, 0.2333, 0.7212], ["Zr", 0.2654, 0.6251, 0.1924], ["O", 0.3941, 0.509, 0.1735], ["Ca", 0.5953, 0.4174, 0.8762], ["Zr", 0.8593, 0.3841, 0.0672], ["O", 0.8752, 0.0373, 0.7711], ["O", 0.6648, 0.9704, 0.435], ["O", 0.6485, 0.9672, 0.6798], ["O", 0.9356, 0.0112, 0.2344], ["Zr", 0.1459, 0.3464, 0.2487], ["Ca", 0.3444, 0.104, 0.8572], ["O", 0.6274, 0.5314, 0.5987], ["Zr", 0.8128, 0.2039, 0.833], ["Zr", 0.3184, 0.0316, 0.5819], ["Ca", 0.9112, 0.5509, 0.2599], ["O", 0.893, 0.9077, 0.994], ["O", 0.5302, 0.2047, 0.2493], ["Zr", 0.593, 0.8555, 0.5595], ["Zr", 0.578, 0.5294, 0.1603], ["O", 0.9309, 0.1425, 0.9794], ["Ca", 0.2415, 0.2853, 0.5383], ["O", 0.4757, 0.9659, 0.2605], ["O", 0.8001, 0.5271, 0.4183], ["Zr", 0.2233, 0.7884, 0.7652], ["Zr", 0.2789, 0.8719, 0.0641], ["O", 0.2774, 0.2776, 0.168], ["O", 0.7305, 0.9331, 0.1947], ["O", 0.1571, 0.7197, 0.0873], ["Zr", 0.0274, 0.0113, 0.9016], ["Ca", 0.9109, 0.4068, 0.5569], ["O", 0.9351, 0.2807, 0.7297], ["O", 0.3501, 0.1766, 0.6633], ["Ca", 0.5163, 0.2771, 0.6502], ["O", 0.384, 0.7578, 0.1527], ["O", 0.159, 0.6258, 0.8144], ["Ca", 0.5827, 0.2037, 0.048], ["Ca", 0.201, 0.5723, 0.4917], ["Zr", 0.9336, 0.6749, 0.4915], ["Ca", 0.9939, 0.9404, 0.6265], ["Ca", 0.4117, 0.3524, 0.3088], ["Ca", 0.3742, 0.8265, 0.347], ["O", 0.2336, 0.3998, 0.384], ["O", 0.5945, 0.6431, 0.0385], ["O", 0.9944, 0.3779, 0.9493], ["Zr", 0.8183, 0.0419, 0.084], ["Ca", 0.3215, 0.092, 0.209], ["O", 0.1393, 0.1444, 0.8448], ["O", 0.8478, 0.2527, 0.4369], ["Zr", 0.5212, 0.0842, 0.3776], ["O", 0.6351, 0.8488, 0.9456], ["O", 0.2197, 0.4076, 0.8925], ["O", 0.7182, 0.5626, 0.8441], ["O", 0.3561, 0.1406, 0.4191], ["Ca", 0.7751, 0.6929, 0.9765], ["O", 0.0551, 0.7709, 0.5511], ["O", 0.9003, 0.0011, 0.456], ["O", 0.094, 0.1866, 0.3265], ["O", 0.8078, 0.7823, 0.785], ["Zr", 0.0825, 0.305, 0.8212], ["O", 0.4377, 0.5426, 0.8015], ["O", 0.4488, 0.94, 0.5016], ["Zr", 0.6499, 0.6054, 0.4144], ["Zr", 0.7408, 0.6418, 0.7031], ["O", 0.3171, 0.7906, 0.9073], ["O", 0.9152, 0.7616, 0.3204], ["O", 0.963, 0.3434, 0.2165], ["O", 0.2193, 0.9227, 0.2388], ["O", 0.6436, 0.6864, 0.2654]]}, "structure_after_r2scan": {"lattice_angstrom": [[11.846, -0.034, 0.113], [-0.034, 11.424, 0.313], [0.113, 0.313, 11.493]], "sites_fractional": [["O", 0.3026, 0.6768, 0.6509], ["Ca", 0.0835, 0.5579, 0.9931], ["Ca", 0.0112, 0.8324, 0.1412], ["Zr", 0.9206, 0.1758, 0.3156], ["Ca", 0.4957, 0.725, 0.8951], ["O", 0.3794, 0.4596, 0.6097], ["O", 0.7489, 0.7657, 0.5016], ["Ca", 0.684, 0.3128, 0.3266], ["O", 0.5752, 0.74, 0.7047], ["O", 0.3614, 0.0168, 0.0286], ["Ca", 0.7415, 0.1239, 0.562], ["O", 0.0831, 0.8878, 0.7799], ["O", 0.8856, 0.592, 0.6353], ["Ca", 0.3672, 0.3724, 0.0216], ["O", 0.7534, 0.3178, 0.9517], ["O", 0.1471, 0.4943, 0.1727], ["O", 0.5137, 0.7109, 0.4842], ["O", 0.9048, 0.563, 0.0655], ["O", 0.7182, 0.0827, 0.9441], ["Ca", 0.5734, 0.8334, 0.1398], ["O", 0.5517, 0.3952, 0.0511], ["O", 0.7401, 0.4475, 0.1806], ["Ca", 0.0966, 0.9673, 0.3763], ["O", 0.7993, 0.1966, 0.1804], ["O", 0.4677, 0.2573, 0.8784], ["O", 0.1586, 0.0369, 0.5465], ["O", 0.5625, 0.4635, 0.3505], ["Zr", 0.809, 0.9033, 0.3449], ["O", 0.1211, 0.9495, 0.0199], ["O", 0.155, 0.3982, 0.6771], ["O", 0.0225, 0.542, 0.4389], ["Zr", 0.7326, 0.9362, 0.83], ["Zr", 0.2699, 0.5035, 0.7625], ["Zr", 0.4694, 0.6074, 0.6328], ["O", 0.3257, 0.9342, 0.7226], ["O", 0.2713, 0.6567, 0.3608], ["O", 0.5853, 0.2067, 0.4812], ["O", 0.6989, 0.2557, 0.7124], ["Zr", 0.2722, 0.6182, 0.201], ["O", 0.3969, 0.4991, 0.1785], ["Ca", 0.6005, 0.4183, 0.8643], ["Zr", 0.8598, 0.3797, 0.0701], ["O", 0.8747, 0.0477, 0.7626], ["O", 0.6687, 0.9786, 0.4294], ["O", 0.6522, 0.9727, 0.678], ["O", 0.9384, 0.005, 0.2297], ["Zr", 0.1461, 0.3354, 0.254], ["Ca", 0.3398, 0.1101, 0.8501], ["O", 0.6266, 0.5335, 0.6095], ["Zr", 0.8153, 0.2136, 0.8264], ["Zr", 0.3233, 0.0326, 0.5749], ["Ca", 0.9159, 0.5404, 0.262], ["O", 0.8912, 0.9086, 0.9904], ["O", 0.5324, 0.206, 0.2405], ["Zr", 0.5999, 0.8596, 0.5591], ["Zr", 0.5759, 0.5226, 0.1598], ["O", 0.9376, 0.1467, 0.9683], ["Ca", 0.182, 0.2463, 0.5418], ["O", 0.4817, 0.9607, 0.2578], ["O", 0.7999, 0.5361, 0.4202], ["Zr", 0.2259, 0.7902, 0.7715], ["Zr", 0.2733, 0.8706, 0.0695], ["O", 0.2753, 0.2715, 0.1718], ["O", 0.7316, 0.9357, 0.1936], ["O", 0.1586, 0.7182, 0.1018], ["Zr", 0.0282, 0.0094, 0.8939], ["Ca", 0.8837, 0.4098, 0.5628], ["O", 0.9429, 0.2927, 0.7266], ["O", 0.3436, 0.1799, 0.6493], ["Ca", 0.5074, 0.2858, 0.646], ["O", 0.3847, 0.7552, 0.1538], ["O", 0.1617, 0.6234, 0.8203], ["Ca", 0.5843, 0.2022, 0.0393], ["Ca", 0.2025, 0.5422, 0.4998], ["Zr", 0.9308, 0.6775, 0.4812], ["Ca", 0.9865, 0.9504, 0.623], ["Ca", 0.4078, 0.3382, 0.3302], ["Ca", 0.3819, 0.816, 0.3525], ["O", 0.2269, 0.3777, 0.3964], ["O", 0.5956, 0.6466, 0.04], ["O", 0.9931, 0.3856, 0.9513], ["Zr", 0.8269, 0.0476, 0.0823], ["Ca", 0.3304, 0.0869, 0.206], ["O", 0.1389, 0.1452, 0.834], ["O", 0.8395, 0.2605, 0.4373], ["Zr", 0.5239, 0.0789, 0.3718], ["O", 0.6323, 0.8561, 0.9439], ["O", 0.222, 0.3985, 0.9002], ["O", 0.7259, 0.5636, 0.848], ["O", 0.3592, 0.1304, 0.4065], ["Ca", 0.7768, 0.6903, 0.9791], ["O", 0.0323, 0.8075, 0.5095], ["O", 0.8933, 0.0221, 0.4452], ["O", 0.0855, 0.1811, 0.3493], ["O", 0.808, 0.7889, 0.7822], ["Zr", 0.0821, 0.3102, 0.8278], ["O", 0.4355, 0.5472, 0.8139], ["O", 0.4555, 0.9382, 0.5039], ["Zr", 0.6454, 0.5998, 0.4153], ["Zr", 0.7422, 0.649, 0.7037], ["O", 0.3132, 0.7877, 0.9145], ["O", 0.9041, 0.7573, 0.3079], ["O", 0.9683, 0.3387, 0.2175], ["O", 0.2264, 0.9198, 0.2429], ["O", 0.6338, 0.6821, 0.2638]]}, "run_times": ["r²SCAN and HSE06 on the channel's crystal in our DFT code (4 atoms): 11 s on 16 vCPUs (Intel Xeon).", "melt, quench and vibrations of the glass with PET-MAD, 6 runs (105 atoms): 1,659 to 1,747 s each on 4 vCPUs (AMD EPYC).", "r²SCAN relaxation of the glass in our DFT code, 6 runs (105 atoms): 138 to 1,186 s each on 16 vCPUs (AMD EPYC, Intel Xeon).", "levels of the glass in our DFT code, once with HSE06 and twice with dielectric-dependent PBE0, 6 runs (105 atoms): 215 to 471 s each on 16 vCPUs (AMD EPYC, Intel Xeon).", "melt and quench of the insulator on the channel with PET-MAD, 10 runs (287 atoms): 703 to 1,582 s each on 16 vCPUs (AMD EPYC, Intel Xeon).", "r²SCAN relaxation of the stack in our DFT code, 10 runs (377 atoms): 319 to 1,016 s each on 16 vCPUs (AMD EPYC, Intel Xeon)."]}